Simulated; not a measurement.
{"material": "amorphous Si₉₀Ba₁₀ oxynitride with 55% N", "nominal_atomic_percent": {"Ba": 4.02, "N": 32.91, "O": 26.93, "Si": 36.14}, "how_its_cells_were_made": "The learned potential PET-MAD-S 1.6 cooled 6 melts of about 97 atoms (starting temperature 3700 to 4300 K) at 81 to 94 K/ps, with its pressure corrected to DFT's, to 45% of their starting temperature, and then to 300 K in a few ps. VASP, in r²SCAN+rVV10 without spin, then relaxed each glass's atoms and volume at 0 K. Springs kept the hot anions from pairing. So fast a quench leaves more disorder than a real glass has, and the composition may really crystallise or unmix.", "cell": "Number 3 of 6. One cell's values scatter about the glass's.", "atoms_in_the_cell": {"Ba": 4, "N": 32, "O": 26, "Si": 35}, "structure": {"method": "A learned potential's quench, last relaxed in r²SCAN+rVV10 by our DFT code.", "cubic_cell_side_angstrom": 10.774, "positions_angstrom": {"Ba": [[7.82, 2.54, 1.01], [10.62, 10.21, 1.19], [4.74, 4.69, 9.0], [1.07, 5.48, 6.72]], "N": [[0.31, 8.93, 4.74], [5.22, 8.73, 6.85], [9.05, 8.0, 3.04], [3.66, 4.81, 6.24], [3.63, 6.74, 1.51], [7.5, 9.0, 8.68], [7.32, 3.1, 6.8], [9.63, 7.23, 8.32], [9.39, 3.41, 4.47], [6.35, 0.3, 6.78], [8.74, 7.54, 0.16], [2.34, 0.12, 5.33], [4.72, 10.67, 4.29], [6.75, 9.0, 4.73], [7.07, 6.13, 8.94], [0.01, 5.74, 10.63], [7.65, 5.11, 4.48], [3.85, 2.54, 4.47], [9.56, 9.95, 6.98], [4.91, 9.31, 1.78], [3.08, 0.59, 2.53], [6.22, 2.09, 9.09], [0.83, 7.24, 2.41], [5.43, 6.68, 4.93], [7.9, 7.37, 6.53], [5.03, 4.7, 3.61], [5.99, 8.17, 10.76], [5.24, 2.39, 1.95], [6.82, 6.58, 2.23], [9.42, 5.45, 2.2], [2.8, 8.76, 3.44], [10.65, 1.04, 5.17]], "O": [[6.55, 0.22, 0.2], [2.61, 8.17, 6.01], [9.94, 0.06, 9.66], [9.46, 1.36, 2.56], [3.14, 7.2, 8.44], [10.31, 6.17, 4.6], [4.06, 1.1, 10.7], [1.34, 4.76, 2.05], [0.78, 8.19, 9.87], [2.61, 2.76, 1.07], [9.09, 4.81, 7.26], [0.83, 4.0, 8.73], [9.04, 3.69, 9.51], [0.87, 2.5, 3.11], [3.23, 8.76, 10.65], [9.42, 1.89, 7.73], [2.74, 6.18, 4.11], [5.08, 10.33, 9.0], [8.8, 10.32, 4.29], [1.99, 2.64, 6.3], [2.65, 9.5, 8.22], [0.07, 3.11, 0.51], [4.59, 2.42, 7.06], [7.53, 9.78, 2.08], [0.88, 0.67, 7.64], [6.64, 2.59, 4.25]], "Si": [[1.27, 1.18, 6.17], [3.82, 1.71, 1.41], [9.25, 5.06, 3.9], [2.33, 8.4, 9.41], [6.32, 5.84, 3.62], [2.01, 9.23, 4.88], [10.64, 4.11, 9.96], [8.29, 6.18, 7.77], [4.41, 7.99, 0.79], [6.38, 7.71, 5.8], [5.2, 3.04, 3.48], [6.17, 9.79, 7.97], [1.22, 3.21, 1.69], [8.38, 6.86, 1.82], [10.54, 7.61, 3.74], [7.27, 7.6, 9.82], [6.34, 9.58, 0.99], [2.6, 7.14, 2.75], [5.45, 0.85, 9.92], [10.21, 2.03, 3.8], [3.52, 8.43, 7.31], [4.11, 5.57, 4.79], [8.76, 8.57, 7.56], [3.94, 9.9, 2.92], [3.55, 3.16, 6.03], [7.7, 3.49, 5.1], [10.01, 10.23, 5.33], [8.69, 3.3, 7.91], [10.18, 7.18, 9.95], [10.11, 0.45, 8.15], [0.23, 5.82, 1.58], [7.95, 9.19, 3.54], [6.14, 1.96, 7.4], [5.78, 10.19, 5.43], [3.37, 0.97, 4.21]]}}, "density": {"method": "The volume that VASP's r²SCAN+rVV10 gave after the learned potential's quench.", "known_error": "It was 4% from the measured density (root mean square) in 45 oxide glasses and dense films.", "g_per_cm3": 3.18}, "thermal_conductivity": {"method": "Calculated by the harmonic theory of Allen and Feldman, in r²SCAN+rVV10 without spin, by our plane-wave PAW DFT code. That relaxed the cell's atoms again at its volume, to 0.003 eV/Å, and found its force constants by perturbation theory, at 500 eV and Γ. They were interpolated to 4×4×4 wavevectors, with the long-ranged forces of the Born charges. A mode's diffusivity sums its couplings to the others by the heat flux, and we gave that sum's delta function a Gaussian's standard deviation of 1.7 meV, which is four spacings of the lower half of the modes. The modes have Bose–Einstein statistics, and the structure is frozen at every temperature. Anharmonicity, the long free paths of sound waves, any electrons' heat and a film's interfaces are left out.", "known_error": "It usually reads low, and it failed its check on films. For about 55 bulk oxide glasses at room temperature, it gave a median 0.8 of the measured value, and 0.65 to 1.1 for eight in ten. About a quarter of those were measured as diffusivities, which we multiplied by our own heat capacities. For 19 oxide and nitride films the median was 0.8 too, but that range was 0.5 to 1.6, and it predicted the changes between one laboratory's films no better than assuming none. In–Zn and In–Ga–Zn oxides read 0.45 to 0.75, and no oxide of Hf or Zr could be checked. Other temperatures are nearly unchecked, and the cold values can be much lower still, as Si₃N₄'s was at 100 K.", "at_300_k_w_per_m_k": 0.975, "along_x_y_and_z_at_300_k_w_per_m_k": [1.03, 0.941, 0.954], "by_temperature_w_per_m_k": {"100 K": 0.381, "150 K": 0.595, "200 K": 0.758, "250 K": 0.881, "300 K": 0.975, "400 K": 1.1, "500 K": 1.18, "600 K": 1.23}}, "dielectric_response": {"method": "Perturbation theory in r²SCAN+rVV10 by our DFT code, on a shifted 2×2×2 mesh, with the ions' part from the harmonic modes at Γ. One soft mode can dominate that part in a cell.", "known_error": "These weren't themselves checked against measurements. In 356 oxide cells both constants were a median 2% above those of a method in VASP, whose static constant erred by about 25% against measured oxides. That one was 1.6 to 1.8 times too high for five of nine films with much La or Zr, and only 0.4 to 0.6 of the four highest measured constants, those of Nb₂O₅, SrTa₂O₆, LaLuO₃ and a bismuth borate.", "electronic_dielectric_constant": 3.25, "static_dielectric_constant": 9.3, "mean_born_charges_e": {"Ba": 2.75, "N": -2.25, "O": -1.88, "Si": 3.15}}, "run_times": ["r²SCAN+rVV10 relaxation, perturbation theory with a field and Allen–Feldman sums in our DFT code (97 atoms): 330 s on 16 vCPUs (AMD EPYC)."]}